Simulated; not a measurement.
{"formula": "TlCoF4", "space_group": "C2/c", "property": "band gap", "method": {"name": "HSE06, without phonons or spin–orbit coupling, but for the values that name the coupling", "program": "dft", "known_error": "In our tests on 44 magnetic insulators of 3d metals, HSE06 missed the measured gap, mostly an edge of absorption, by 0.7 eV on average, and was usually too wide."}, "notes": ["HSE06's band edges were sought on its k-mesh, at points where the ground state's bands lie at or near their edges, and where its own levels pointed to a narrower gap. So a place that symmetry doesn't fix is usually taken from those bands, and is only rough.", "Excitations within a partly filled d shell can absorb light far below this gap.", "That is with the moments along c, and is only an estimate, since a magnet's band edges may be other states in the two methods.", "Coordinates of k are in the reciprocal axes of the conventional cell.", "The remaining notes are on the crystal's structure and ground state.", "r²SCAN+U can choose the wrong magnetic order, or give one to a crystal that really has none."], "values": {"band_gap_eV": 2.75, "gap_type": "indirect, but nearly direct", "valence_top_at": "near k = (0.6, 0.16, 0.03)", "conduction_bottom_at": "Γ", "least_direct_gap_eV": 2.76, "least_direct_gap_at": "near k = (0.5, 0.17, 0)", "band_gap_with_spin_orbit_eV": 2.73, "sizes_of_the_largest_moments_within_atomic_spheres_μB": {"Co": 3.15, "F": 0.15}}, "structure": {"cell": {"a": 13.276, "b": 5.256, "c": 5.369, "beta": 111.17}, "sites": [["Tl", "4e", 0, 0.2208, 0.25], ["Co", "4c", 0.25, 0.25, 0], ["F", "8f", 0.1089, 0.3514, 0.8969], ["F", "8f", 0.2116, 0.0496, 0.6689]], "relaxed_in": "r²SCAN+U (U = 2.3 eV on Co)", "starting_structure": "a calculated one from the Open Quantum Materials Database"}, "ground_state": {"method": "r²SCAN+U", "program": "dft", "energy_above_hull_meV_per_atom": 54, "band_gap_eV": 1.82, "band_gap_with_spin_orbit_eV": 1.8, "magnetic_order": "antiferromagnetic"}, "notes_on_the_results": {"notes": ["The gap with spin–orbit coupling is HSE06's, less the 0.02 eV that the coupling takes from the gap in r²SCAN+U on this structure."]}, "run_times": {"this_property": ["HSE06 single point with band energies (12 atoms, 48 k-points, bands at 7 k-points, spin-polarised): 58 s on 16 vCPUs (Intel Xeon)."]}}